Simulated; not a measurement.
{"property": "core-level binding energies and their shifts (XPS)", "surface": "TiN(111), with a full layer of O in the places of the next N, and H on one O in three", "species": "Sn(NMe2)4 (tetrakis(dimethylamido)tin), after a reaction on the surface. It is split into C6H20N3Sn (with H2 from the slab, with no bond to the surface) and C2H7N (with H from the slab, with no bond to the surface). Within the adsorbate 1 Sn–N bond opened. Within the slab 3 O–H bonds opened.", "structure_from": "r²SCAN+rVV10 in our DFT code relaxed it, after a search with a learned potential. That search was for the whole adsorbate and met this product on the way, so other products may lie lower, and the barrier to it wasn't calculated. In that functional it lies at -4.79 eV from the clean slab and the free adsorbate.", "series": ["Core levels of the products of the adsorption of the compounds M(NMe2)4 on TiN(111), with a full layer of O in the places of the next N, and H on one O in three, changing the central atom M", "Core levels of the products of the adsorption of Sn(NMe2)4 on the metals, nitrides and oxides that meet in selective deposition, changing the surface", "Core levels of the products of the adsorption of Sn(NMe2)4 on TiN(111), changing how the surface is ended"], "slab": "The slab was cut from the bulk crystal, with 7 atomic layers, of which 4 are Ti. The lowest 3 are held at the bulk's places. A held layer of O covers its back. Here its cell has 48 Ti, 40 N, 24 O, 28 H, Sn and 8 C in all, on 0.93 nm², which makes 1.08 of the added species per nm². The full, ordered layer is an idealised ending.", "definition": "A binding energy is the energy that takes one electron out of that atom's core shell, with the other electrons relaxed and the nuclei held, as in the main line of an X-ray photoelectron spectrum (XPS). It counts from the Fermi level. For a shift from a gas, the clean face's work function is added. A shift is this line less the other, so that a positive one is a higher binding energy. Its initial-state part is the change in the depth of the shell's Kohn–Sham level without a hole, and its final-state part is the rest, which is negative where the hole is better screened. Satellites, multiplets and vibrations are left out.", "method": "Plane-wave PAW DFT in VASP 6.6.1, in r²SCAN, RPBE and PBEsol, all on that one structure, with a cutoff of 450 eV, real-space projectors, Gaussian smearing of 0.15 eV, a shifted 3×3 mesh, and the Coulomb kernel cut off across the vacuum. The PAW files are Ti_sv, N_GW, O, H, Sn_d and C. Each energy is the difference of two self-consistent total energies, with and without the hole (ΔSCF). The hole is spherical and has no spin, and the rest of the core is frozen. The runs have no spin. The electron goes to the Fermi level. Our own classical correction, for a charge and its mirror image with the calculated dipole, takes out the repulsion of the hole's periodic images. Charges are Bader's, from critic2, and count the hole's own. They're only a rough guide to a shift, since a hole makes its atom's basin swell, and the border between two atoms of one element moves easily. So a species' gain of Bader electrons overstates what the hole draws from the slab, most of all where its atom is bonded to the surface. A bond here is a distance within about 0.4 Å of the sum of two covalent radii.", "scale": "The calculation gives only differences, so each functional is made to match one measured line of each element, which no shift depends on: Sn 3d5/2 at 484.9 eV from the Fermi level in white tin (as given by the X-Ray Data Booklet); N 1s at 405.52 eV in NH3 gas (as given by Jana and Herbert, 2023); C 1s at 290.84 eV in CH4 gas (as given by Wang and Chong, 2025); O 1s at 539.9 eV in H2O gas (as given by Ozaki et al., 2016); Ti 2p3/2 at 453.8 eV from the Fermi level in titanium (as given by the X-Ray Data Booklet).", "known_errors": "Our lab check was on faces of metals, clean and with atoms or small molecules. r²SCAN missed 19 measured shifts of the substrate's own top atoms by 0.07 eV on average, or 20% of their mean size (RPBE by 0.06 eV and PBEsol by 0.06 eV), and by 0.1 at most, and had the right sign in 15 of the 15 of 0.2 eV or more. It missed 34 binding energies by 0.20 eV on average, or 0.05% (RPBE by 0.26 eV and PBEsol by 0.27 eV), and by 0.7 at most. In a change of those from one species or surface to another it missed by 0.29 eV, or 23% of the changes' mean size. That met our own marks. It had no case like this one, with such a species on this sort of substrate, so these values' errors may be larger. The scale of Sn and Ti is set in a metallic crystal, and carries over to other materials less well. On such scales r²SCAN's binding energies of gases were off from measurements by -0.1 to +0.1 eV for Sn, -1.2 to -0.3 eV for Ti, -1.1 to -0.3 eV for Cr, +0.3 to +0.4 eV for Fe and +0.2 to +0.9 eV for Co (at most 0.3%), and no other element was tested. A distance between such a line and another element's has that error too, and shifts between like compounds should be surer. On the molecules by which we chose the PAW files, r²SCAN's shifts differed on average from those of all-electron PySCF, whose whole core relaxes, by 0.03 eV for Sn (1%; 5 molecules; 0.17 eV in the final-state part alone), 0.04 eV for N (1%; 8 molecules; 0.02 eV in the final-state part alone), 0.05 eV for C (1%; 10 molecules; 0.03 eV in the final-state part alone), 0.03 eV for O (2%; 8 molecules; 0.05 eV in the final-state part alone) and 0.09 eV for Ti (3%; 3 molecules; 0.10 eV in the final-state part alone). In tests on Al, Cu or Ru, a line moved by 0.02 eV on average and 0.07 at most with the holes twice as far apart, at the same coverage (6 holes, in PBEsol); by 0.01 eV on average and 0.02 at most with a finer k-mesh (6 holes, in PBEsol); by 0.04 eV on average and 0.14 at most with a cutoff of 600 eV and exact projectors (6 holes, in r²SCAN). At the top of a tall species the holes' distance moved one by 0.11 eV. No thicker slab of a metal was tested. No shift of a surface species from a free molecule was checked against measurements, and such a one also has the error of the face's vacuum level. The lines are for this coverage, and include the field of the species in the other cells. In three PBEsol tests outside metals, a quarter of the coverage moved a line by 0.14 to 0.37 eV, or 14 to 27% of the species' change to the vacuum level. A line also depends on its structure: bonds 0.02 Å shorter moved one molecule's Hf 4f by 0.22 eV.", "substrate": {"about": "Its own lines are of a hole in a supercell of 128 atoms of the bulk crystal, at the slab's calculated lattice. The scales' crystals have lattices of their own, so even a pure metal's line can differ a little from the one that sets its scale.", "binding_energy_eV": {"Ti 2p3/2": {"r²SCAN": 454.73, "RPBE": 454.75, "PBEsol": 454.76}, "N 1s": {"r²SCAN": 397.22, "RPBE": 397.22, "PBEsol": 397.43}}, "clean_face's_work_function_eV": {"r²SCAN": 3.48, "RPBE": 3.35, "PBEsol": 3.56}, "work_function_with_the_species_in_r²SCAN_eV": 3.44}, "lines": [{"line": "Sn 3d5/2", "atom": "Sn1", "which_is": "Sn in C6H20N3Sn (which has no bond to the surface), bonded to 3 N", "atoms_like_it_with_itself": 1, "bond_lengths_ang": {"N": [2.08, 2.38, 2.47]}, "height_over_the_clean_face's_outermost_heavy_atom_ang": 2.8, "doubt": "With a hole in every cell the work function is under 2 eV, so the species probably draws too many electrons. In one such test, putting the holes twice as far apart cut those by 30%, and the line by 0.11 eV. The hole draws much of an electron from the slab, although its species has no bond to the surface. That state may be weak in a spectrum, whose main line would then lie higher.", "binding_energy_eV": {"r²SCAN": 486.6, "RPBE": 486.51, "PBEsol": 486.35}, "shifts": [{"from": "free Sn(NMe2)4's Sn bonded to 4 N", "eV": {"r²SCAN": -1.4, "RPBE": -1.46, "PBEsol": -1.42}, "initial-state_part_in_r²SCAN_eV": -0.25, "final-state_part_in_r²SCAN_eV": -1.15}], "in_r²SCAN": {"bader_charge_without_and_with_the_hole_e": [1.26, 1.41], "species'_gain_of_bader_electrons_with_the_hole": 0.6, "correction_for_the_hole's_images_already_included_eV": -0.1}}, {"line": "N 1s", "atom": "N2", "which_is": "N in C6H20N3Sn (which has no bond to the surface), bonded to H, 2 C and Sn", "atoms_like_it_with_itself": 2, "bond_lengths_ang": {"H": [1.02], "C": [1.47, 1.47], "Sn": [2.47]}, "hydrogen_bonds": ["donated to O, 2.22 Å from the H"], "height_over_the_clean_face's_outermost_heavy_atom_ang": 2.4, "doubt": "With a hole in every cell the work function is under 2 eV, so the species probably draws too many electrons. In one such test, putting the holes twice as far apart cut those by 30%, and the line by 0.11 eV.", "binding_energy_eV": {"r²SCAN": 400.39, "RPBE": 400.44, "PBEsol": 400.35}, "shifts": [{"from": "the substrate's own line", "eV": {"r²SCAN": 3.17, "RPBE": 3.22, "PBEsol": 2.92}, "initial-state_part_in_r²SCAN_eV": 0.92, "final-state_part_in_r²SCAN_eV": 2.25}, {"from": "free Sn(NMe2)4's N bonded to 2 C and Sn", "eV": {"r²SCAN": 0.49, "RPBE": 0.47, "PBEsol": 0.36}, "initial-state_part_in_r²SCAN_eV": 1.29, "final-state_part_in_r²SCAN_eV": -0.8}], "in_r²SCAN": {"bader_charge_without_and_with_the_hole_e": [-1.2, -1.22], "species'_gain_of_bader_electrons_with_the_hole": 0.26, "range_of_the_like_atoms'_initial-state_shifts_from_this_one_eV": [0.0, 0.15], "correction_for_the_hole's_images_already_included_eV": -0.2}}, {"line": "C 1s", "atom": "C3", "which_is": "C in C6H20N3Sn (which has no bond to the surface), bonded to 3 H and N", "atoms_like_it_with_itself": 6, "bond_lengths_ang": {"H": [1.09, 1.09, 1.1], "N": [1.47]}, "height_over_the_clean_face's_outermost_heavy_atom_ang": 2.7, "doubt": "With a hole in every cell the work function is under 2 eV, so the species probably draws too many electrons. In one such test, putting the holes twice as far apart cut those by 30%, and the line by 0.11 eV.", "binding_energy_eV": {"r²SCAN": 286.56, "RPBE": 286.55, "PBEsol": 286.4}, "shifts": [{"from": "free Sn(NMe2)4's C bonded to 3 H and N", "eV": {"r²SCAN": -0.93, "RPBE": -0.99, "PBEsol": -0.99}, "initial-state_part_in_r²SCAN_eV": 0.21, "final-state_part_in_r²SCAN_eV": -1.14}], "in_r²SCAN": {"bader_charge_without_and_with_the_hole_e": [0.32, -0.81], "species'_gain_of_bader_electrons_with_the_hole": 0.31, "range_of_the_like_atoms'_initial-state_shifts_from_this_one_eV": [-0.42, 0.34], "correction_for_the_hole's_images_already_included_eV": -0.15}}, {"line": "N 1s", "atom": "N4", "which_is": "N in C6H20N3Sn (which has no bond to the surface), bonded to 2 C and Sn", "atoms_like_it_with_itself": 1, "bond_lengths_ang": {"C": [1.44, 1.45], "Sn": [2.08]}, "height_over_the_clean_face's_outermost_heavy_atom_ang": 4.9, "doubt": "With a hole in every cell the work function is under 2 eV, so the species probably draws too many electrons. In one such test, putting the holes twice as far apart cut those by 30%, and the line by 0.11 eV. The hole draws much of an electron from the slab, although its species has no bond to the surface. That state may be weak in a spectrum, whose main line would then lie higher.", "binding_energy_eV": {"r²SCAN": 398.74, "RPBE": 398.65, "PBEsol": 398.75}, "shifts": [{"from": "the substrate's own line", "eV": {"r²SCAN": 1.52, "RPBE": 1.44, "PBEsol": 1.32}, "initial-state_part_in_r²SCAN_eV": -0.9, "final-state_part_in_r²SCAN_eV": 2.42}, {"from": "free Sn(NMe2)4's N bonded to 2 C and Sn", "eV": {"r²SCAN": -1.16, "RPBE": -1.32, "PBEsol": -1.24}, "initial-state_part_in_r²SCAN_eV": -0.53, "final-state_part_in_r²SCAN_eV": -0.63}], "in_r²SCAN": {"bader_charge_without_and_with_the_hole_e": [-1.29, -1.2], "species'_gain_of_bader_electrons_with_the_hole": 0.49, "correction_for_the_hole's_images_already_included_eV": -0.18}}, {"line": "N 1s", "atom": "N5", "which_is": "N in C2H7N (which has no bond to the surface), bonded to H and 2 C", "atoms_like_it_with_itself": 1, "bond_lengths_ang": {"H": [1.02], "C": [1.45, 1.46]}, "height_over_the_clean_face's_outermost_heavy_atom_ang": 2.7, "doubt": "With a hole in every cell the work function is under 2 eV, so the species probably draws too many electrons. In one such test, putting the holes twice as far apart cut those by 30%, and the line by 0.11 eV.", "binding_energy_eV": {"r²SCAN": 399.6, "RPBE": 399.74, "PBEsol": 399.62}, "shifts": [{"from": "the substrate's own line", "eV": {"r²SCAN": 2.39, "RPBE": 2.52, "PBEsol": 2.19}, "initial-state_part_in_r²SCAN_eV": -0.16, "final-state_part_in_r²SCAN_eV": 2.55}, {"from": "free Sn(NMe2)4's N bonded to 2 C and Sn", "eV": {"r²SCAN": -0.29, "RPBE": -0.23, "PBEsol": -0.37}, "initial-state_part_in_r²SCAN_eV": 0.22, "final-state_part_in_r²SCAN_eV": -0.51}], "in_r²SCAN": {"bader_charge_without_and_with_the_hole_e": [-1.18, -1.21], "species'_gain_of_bader_electrons_with_the_hole": 0.22, "correction_for_the_hole's_images_already_included_eV": -0.24}}, {"line": "C 1s", "atom": "C6", "which_is": "C in C2H7N (which has no bond to the surface), bonded to 3 H and N", "atoms_like_it_with_itself": 2, "bond_lengths_ang": {"H": [1.09, 1.09, 1.1], "N": [1.46]}, "height_over_the_clean_face's_outermost_heavy_atom_ang": 2.8, "doubt": "With a hole in every cell the work function is under 2 eV, so the species probably draws too many electrons. In one such test, putting the holes twice as far apart cut those by 30%, and the line by 0.11 eV.", "binding_energy_eV": {"r²SCAN": 286.21, "RPBE": 286.21, "PBEsol": 286.07}, "shifts": [{"from": "free Sn(NMe2)4's C bonded to 3 H and N", "eV": {"r²SCAN": -1.27, "RPBE": -1.32, "PBEsol": -1.32}, "initial-state_part_in_r²SCAN_eV": -0.25, "final-state_part_in_r²SCAN_eV": -1.02}], "in_r²SCAN": {"bader_charge_without_and_with_the_hole_e": [0.36, -0.79], "species'_gain_of_bader_electrons_with_the_hole": 0.32, "range_of_the_like_atoms'_initial-state_shifts_from_this_one_eV": [0.0, 0.34], "correction_for_the_hole's_images_already_included_eV": -0.14}}, {"line": "O 1s", "atom": "O7", "which_is": "surface O bonded to 3 Ti", "atoms_like_it_with_itself": 3, "bond_lengths_ang": {"Ti": [1.98, 1.99, 2.0]}, "height_over_the_clean_face's_outermost_heavy_atom_ang": -0.1, "binding_energy_eV": {"r²SCAN": 530.07, "RPBE": 529.95, "PBEsol": 530.15}, "in_r²SCAN": {"bader_charge_without_and_with_the_hole_e": [-1.23, -0.81], "correction_for_the_hole's_images_already_included_eV": 0.0}}], "agreement_of_the_functionals": {"shifts_whose_sign_they_agree_on": 9, "shifts_whose_sign_they_disagree_on": 0, "their_mean_span": "0.16 eV, or 11% of the shifts' mean size"}, "clean_face's_top_atoms'_binding_energies_in_r²SCAN_eV": ["O bonded to H and 3 Ti, 0.0 Å deep: 532.67", "N bonded to 6 Ti, 2.3 Å deep: 397.35", "O bonded to 3 Ti, 0.1 Å deep: 530.14"], "structure": {"about": "In Å, with z along the outward normal. The atoms with lines are numbered, and the rest of the species and the slab's nearest atoms follow.", "cell_ang": [[10.347, 0.0, 0.0], [-5.174, 8.961, 0.0], [0.0, 0.0, 26.0]], "atoms": ["Sn1 0.00 0.00 0.00", "N2 0.36 -2.41 -0.39", "C3 -0.45 -3.61 -0.13", "N4 -0.23 -0.15 2.06", "N5 0.22 3.01 -0.12", "C6 1.66 3.23 -0.01", "O7 -1.38 -2.39 -2.93", "H 0.00 2.89 -1.10", "H 0.40 -2.30 -1.40", "H -2.46 -0.51 -1.28", "C -3.12 -1.18 0.52", "N -2.35 -0.25 -0.30", "C -2.87 1.12 -0.15", "H -4.18 -1.12 0.28", "H -2.98 -0.93 1.57", "H -2.78 -2.20 0.35", "H -2.35 1.79 -0.84", "H -2.68 1.44 0.88", "H -3.94 1.16 -0.36", "C -0.54 4.13 0.40", "H 2.20 2.39 -0.44", "H 1.94 3.33 1.05", "H 1.98 4.14 -0.54", "H -0.29 5.08 -0.10", "H -1.61 3.94 0.25", "H -0.36 4.24 1.47", "C 1.75 -2.61 0.06", "H 0.04 -4.50 -0.54", "H -0.59 -3.75 0.94", "H -1.41 -3.50 -0.63", "H 2.19 -3.47 -0.44", "H 1.77 -2.77 1.14", "H 2.33 -1.71 -0.17", "C 0.29 0.92 2.88", "C -0.56 -1.31 2.85", "H 0.54 1.79 2.26", "H 1.19 0.63 3.44", "H -0.45 1.26 3.63", "H -0.95 -2.11 2.22", "H -1.32 -1.09 3.61", "H 0.31 -1.71 3.39", "Ti -3.11 -2.41 -3.90", "Ti -0.53 -3.90 -3.93", "Ti -0.52 -0.90 -3.95", "O 1.20 -0.93 -2.94", "O -3.95 -0.91 -2.93", "O -1.39 0.57 -2.95", "H -6.55 -2.43 -1.87", "O -3.98 -6.89 -2.95", "O 1.20 -3.89 -2.94", "O -6.56 -5.41 -2.93", "O -3.97 -3.90 -2.94", "O -3.97 2.07 -2.95", "N -2.25 -0.91 -5.15", "N 0.33 -2.41 -5.16", "N -2.25 -3.90 -5.14", "O -1.38 -5.39 -2.94", "Ti -3.10 0.59 -3.94", "Ti -5.70 -6.89 -3.93", "Ti 2.00 -2.41 -3.99", "O -6.55 -2.41 -2.83", "Ti -3.10 -5.39 -3.90", "Ti -1.37 -2.41 -6.37", "O -1.39 -8.39 -2.94", "Ti -5.65 -3.97 -3.97"]}, "run_times": ["the ground state of a slab in VASP, in PBEsol and then RPBE and then r²SCAN (149 atoms): 3,916 s on 16 vCPUs (Intel Xeon).", "a core hole of a slab in VASP, in PBEsol and then RPBE and then r²SCAN, 7 runs (149 atoms): 2,764 to 4,900 s each on 16 vCPUs (AMD EPYC, Intel Xeon)."]}